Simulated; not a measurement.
{"what": "The passage of one Ti atom through graphene with no defect, at 2% biaxial tension.", "series": ["Metals through graphene with no defect, at 2% biaxial tension (the metal changes)", "Ti through graphene with no defect, under biaxial tension (the strain changes)"], "method": "Plane-wave PAW DFT in our DFT code, with a smooth cutoff about 390 eV, Gaussian smearing of 0.05 eV, a dipole correction and a search for lower electronic states at each minimum and top. Structures, and every value that names no other method, are from r²SCAN+rVV10 on a shifted 2×2 k-mesh, at its own lattice constant. The values of HSE06+rVV10, rev-vdW-DF2, RPBE are single points at those structures, and not their own minima or saddles. HSE06's rVV10 has our DFT code's own fitted damping. RPBE has no dispersion. Each value under energies includes the change that r²SCAN+rVV10 gave on a shifted 4×4 k-mesh. The periodic cell is neutral, with one guest, and the sheet free-standing, with no substrate, metal film or field. Energies are static, with no zero-point or thermal terms, and with collinear spin and no spin–orbit coupling.", "search": "The learned potential PET-MAD-S 1.6 proposed the structures: it dropped the atom on up to ten spots of each face (or of one, where they're alike) and put it at 16 random places in the sheet, all within 2.3 Å of the cell's middle, and relaxed 7 ways through, of which 1 had its minima relaxed in DFT. The minima and tops given here were then relaxed in r²SCAN+rVV10, with every atom free and the cell fixed, the tops by a climbing elastic band. The atom was also dropped on any of the usual sites that those lacked in r²SCAN+rVV10 itself. The path is the lowest over all those hops, which may be joined through copies by symmetry. Hops that looked far lower than the highest weren't climbed. No path was tried on which the atom stays behind in place of one of the sheet's, so a lower route may exist.", "lab_check": "The barriers are unchecked, as we found no measured one for a metal's passage through a known opening. Against related measurements, mostly on supported sheets or bulk crystals, r²SCAN+rVV10 missed two of our marks. Taking a top under the free atom's energy plus 0.3 eV as passable, it gave 4 of 5 reported outcomes (3 of them inferred with DFT's help), but not the only one that was blocked, Au at bilayer silica. For K on graphene it gave a binding 46% (0.46 eV) stronger, and a height just over 7% lower, than those on graphite, against marks of 25% and 7%. It met our marks on 6 bond lengths in graphene's holes (1.2% off on average; 4 are EXAFS fits of N-doped carbon powders) and on adatoms' sites and magnetism (5 of 6 right, but not Co's site).", "known_errors": "The search can miss a lower path or minimum. A second one, with other random starts and twice the effort, moved 5 of 58 random cases' barriers by over 0.1 eV: one down by 0.4 eV (53%), and four up by 8 to 14%. Another learned potential led DFT to a barrier over 0.1 eV lower in 2 of 27 (by 4 to 5%), and to such a deeper minimum in 1 of 28 (by 7% of its binding). Cells about twice as large moved 10 barriers by 0.05 eV on average (1.5% of their mean, but 45% of the smallest), and their binding energies by up to 7%, though the cases that depend most on the k-mesh weren't among them. In 4 cases VASP, on the same structures, differed by up to 0.02 eV in the barrier (at most 8%) and up to 0.13 eV in the binding energy (29% of that one).", "definitions": "A minimum counts if the guest has pulled none of the sheet's atoms from its place, or else only where no other was found. A landing is the lowest such one that an atom dropped from that side relaxed into, which can lie within the sheet, or at which the proposed paths stopped at over 0.5 Å from the middle on that side, if the way from there has the same top. A barrier is the path's top over that landing, so it leaves out the energy to get away again afterwards. The binding energy is the free atom's and the empty sheet's, less that of the deepest minimum that counts, which needn't lie on the path. A height is over the sheet's middle plane, as that lies about the atom. The solid metal is hcp Ti.", "empty_sheet": {"cell": "C72", "unstrained_lattice_constant_A": 2.455, "faces_are_alike": true, "widest_straight_channel_radius_to_the_nuclei_A": 1.45, "buckling_A": 0.0, "cell_moment_muB": {"r²SCAN+rVV10": 0.0, "HSE06+rVV10": 0.0, "rev-vdW-DF2": 0.0, "RPBE": 0.0}, "work_function_of_the_upper_face_eV": 4.44}, "free_atom_moment_muB": {"r²SCAN+rVV10": 4.0, "HSE06+rVV10": 2.0, "rev-vdW-DF2": 3.47, "RPBE": 3.67}, "outcome": "In r²SCAN+rVV10 the cell's moment is 3 μB at the upper landing and 0 at the top, so the barrier assumes that the spin changes freely on the way.", "energies": {"barrier_from_above_eV": {"r²SCAN+rVV10": 6.45, "HSE06+rVV10": 6.91, "rev-vdW-DF2": 6.14, "RPBE": 6.11}, "binding_energy_eV": {"r²SCAN+rVV10": 1.71, "HSE06+rVV10": 1.58, "rev-vdW-DF2": 1.98, "RPBE": 1.35}, "top_over_the_free_atom_eV": {"r²SCAN+rVV10": 4.74, "HSE06+rVV10": 5.33, "rev-vdW-DF2": 4.16, "RPBE": 4.76}, "deepest_minimum_over_the_solid_metal_eV": {"r²SCAN+rVV10": 3.16}, "top_over_the_solid_metal_eV": {"r²SCAN+rVV10": 9.61}}, "agreement": {"barrier_from_above": "The 4 functionals span 0.80 eV (12% of r²SCAN+rVV10's value), and agree on the sign.", "binding_energy": "The 4 functionals span 0.63 eV (37% of r²SCAN+rVV10's value), and agree on the sign.", "top_over_the_free_atom": "The 4 functionals span 1.17 eV (25% of r²SCAN+rVV10's value), and agree on the sign."}, "rates": {"about": "log₁₀ of the passages a second of an atom at the upper landing, by Arrhenius's law with an assumed, and not calculated, attempt frequency of 10¹³ per second. It leaves out getting away on the far side, and the atom's leaving by easier ways.", "at_100_C": {"r²SCAN+rVV10": -74.1, "HSE06+rVV10": -80.3, "rev-vdW-DF2": -69.9, "RPBE": -69.5, "spread_in_decades": 10.8}, "at_400_C": {"r²SCAN+rVV10": -35.3, "HSE06+rVV10": -38.7, "rev-vdW-DF2": -33.0, "RPBE": -32.7, "spread_in_decades": 6.0}}, "landing_from_above": {"height_A": 1.83, "nearest_neighbours_A": {"C": [2.34, 2.34, 2.34, 2.34, 2.35, 2.35]}, "guest_hirshfeld_moment_muB": 2.49, "guest_bader_charge_e": 0.92, "largest_move_of_a_sheet_atom_A": 0.03, "cell_moment_muB": {"r²SCAN+rVV10": 2.96, "HSE06+rVV10": 2.58, "rev-vdW-DF2": 2.85, "RPBE": 2.76}, "about_the_moments": "On so coarse a k-mesh a hybrid can give a sheet with little or no gap a false moment.", "work_function_of_the_upper_face_eV": 3.61}, "top_of_the_path": {"height_A": -0.53, "nearest_neighbours_A": {"C": [1.92, 1.95, 2.04, 2.07, 2.24, 2.27]}, "guest_hirshfeld_moment_muB": 0.46, "guest_bader_charge_e": 1.67, "sheet_bonds_opened": ["C–C from 1.45 to 3.20 Å", "C–C from 1.45 to 3.06 Å"], "largest_move_of_a_sheet_atom_A": 1.98, "cell_moment_muB": {"r²SCAN+rVV10": 0.0, "HSE06+rVV10": 0.0, "rev-vdW-DF2": 0.0, "RPBE": 0.0}, "work_function_of_the_upper_face_eV": 4.45, "energy_of_bending_the_sheet_alone_eV": 12.88}, "path": {"about": "From above to below, in r²SCAN+rVV10, without the finer mesh. Energies count from the landing from above, and the images' include the smearing's entropy.", "steps": [{"minimum_eV": 0.0, "height_A": 1.83, "nearest_neighbours_A": {"C": [2.34, 2.34, 2.34, 2.34, 2.35, 2.35]}}, {"hop": "climbed", "top_eV": 6.34, "images_height_A": [1.83, 1.94, 1.52, 1.21, 0.31, -0.53, -1.28, -1.71, -1.83], "images_eV": [0.0, 0.48, 2.86, 5.22, 6.32, 6.36, 4.62, 1.47, 0.0], "images_cell_moment_muB": [3.0, 3.9, 2.0, 2.0, 2.0, 0.0, 0.0, 2.0, 3.0]}, {"minimum_eV": 0.0, "height_A": -1.83, "nearest_neighbours_A": {"C": [2.34, 2.34, 2.34, 2.34, 2.35, 2.35]}}]}, "structures": {"about": "Cartesian positions in Å, from r²SCAN+rVV10, of the guest and of 24 of the sheet's atoms about its way.", "cell": [[15.023, 0.0, 0.0], [-7.512, 13.01, 0.0], [0.0, 0.0, 14.0]], "empty": ["C 0.00 1.45 0.00", "C 1.25 0.72 0.00", "C -1.25 3.61 0.00", "C 0.00 2.89 0.00", "C 2.50 -2.89 0.00", "C 1.25 -0.72 0.00", "C 2.50 -1.45 0.00", "C 2.50 1.45 0.00", "C 3.76 0.72 0.00", "C 1.25 3.61 0.00", "C 2.50 2.89 0.00", "C 3.76 -0.72 0.00", "C -3.76 0.72 0.00", "C -2.50 -2.89 0.00", "C -1.25 -3.61 0.00", "C -3.76 -0.72 0.00", "C -2.50 -1.45 0.00", "C -2.50 1.45 0.00", "C -1.25 0.72 0.00", "C -2.50 2.89 0.00", "C 0.00 -2.89 0.00", "C 1.25 -3.61 0.00", "C -1.25 -0.72 0.00", "C 0.00 -1.45 0.00"], "landing_from_above": ["Ti 0.00 0.00 1.81", "C 0.00 1.46 -0.02", "C 1.26 0.73 -0.02", "C -1.25 3.62 0.00", "C 0.00 2.91 0.00", "C 2.51 -2.89 0.00", "C 1.26 -0.73 -0.02", "C 2.52 -1.45 0.00", "C 2.52 1.46 0.00", "C 3.76 0.73 0.00", "C 1.25 3.62 0.00", "C 2.51 2.90 0.00", "C 3.76 -0.73 0.00", "C -3.76 0.73 0.00", "C -2.51 -2.90 0.00", "C -1.25 -3.62 0.00", "C -3.76 -0.73 0.00", "C -2.52 -1.46 0.00", "C -2.52 1.45 0.00", "C -1.26 0.73 -0.02", "C -2.51 2.89 0.00", "C 0.00 -2.91 0.00", "C 1.25 -3.62 0.00", "C -1.26 -0.73 -0.02", "C 0.00 -1.46 -0.02"], "top_of_the_path": ["Ti -0.14 -0.41 -0.85", "C 0.03 1.56 0.26", "C 1.34 0.81 0.31", "C -1.24 3.67 0.16", "C 0.04 2.99 0.22", "C 2.48 -2.86 -0.11", "C 1.38 -0.62 0.30", "C 2.54 -1.40 0.09", "C 2.57 1.52 0.24", "C 3.80 0.77 0.19", "C 1.29 3.68 0.23", "C 2.55 2.95 0.23", "C 3.80 -0.68 0.12", "C -3.72 0.72 -0.15", "C -2.56 -2.99 -0.21", "C -1.31 -3.70 -0.21", "C -3.75 -0.73 -0.30", "C -2.62 -1.61 -0.68", "C -2.48 1.50 0.01", "C -1.22 0.88 0.12", "C -2.49 2.95 0.09", "C -0.09 -3.07 -0.70", "C 1.24 -3.61 -0.30", "C -1.66 -1.53 -1.70", "C -0.48 -2.20 -1.77"]}, "run_times": ["relaxation with r²SCAN+rVV10 in our DFT code (2 atoms): 4 s on 8 vCPUs (AMD EPYC).", "starting structures, relaxed by the learned potential PET-MAD-S 1.6 (72 atoms): 87 s on 4 vCPUs (AMD EPYC).", "r²SCAN+rVV10 relaxations in our DFT code, with searches for lower electronic states, 6 runs (72 to 73 atoms): 101 to 385 s each on 16 vCPUs (AMD EPYC, Intel Xeon).", "a search for resting places and paths, by the learned potential PET-MAD-S 1.6 (73 atoms): 472 s on 8 vCPUs (AMD EPYC).", "r²SCAN+rVV10 climbing elastic band in our DFT code, with a search for lower electronic states at its top (73 atoms): 1,066 s on 16 vCPUs (AMD EPYC).", "single points in our DFT code, with searches for lower electronic states, by r²SCAN+rVV10, rev-vdW-DF2, RPBE, 4 runs (1 to 73 atoms): 273 to 521 s each on 16 vCPUs (AMD EPYC, Intel Xeon).", "HSE06+rVV10 single point in our DFT code, started from r²SCAN+rVV10's, with searches for lower electronic states, 2 runs (73 atoms): 21 to 37 s each on one H100.", "single points in our DFT code, with searches for lower electronic states, by r²SCAN+rVV10 (72 atoms): 212 s on 16 vCPUs (Intel Xeon).", "HSE06+rVV10 single point in our DFT code, started from r²SCAN+rVV10's, with searches for lower electronic states, 2 runs (1 to 72 atoms): 14 to 19 s each on one H200.", "r²SCAN+rVV10 single points of the free atom in our DFT code, from 2 starts of its spin, with searches for lower electronic states (1 atoms): 82 s on 8 vCPUs (AMD EPYC 9755).", "rev-vdW-DF2 single points of the free atom in our DFT code, from 2 starts of its spin, with searches for lower electronic states (1 atoms): 89 s on 8 vCPUs (AMD EPYC 9755).", "RPBE single points of the free atom in our DFT code, from 2 starts of its spin, with searches for lower electronic states (1 atoms): 141 s on 8 vCPUs (AMD EPYC 9755).", "HSE06+rVV10 single points of the free atom in our DFT code, from 2 starts of its spin, with searches for lower electronic states (1 atoms): 354 s on 8 vCPUs (AMD EPYC 9755).", "r²SCAN+rVV10 relaxation of the solid metal in our DFT code (2 atoms): 17 s on 8 vCPUs (AMD EPYC)."]}